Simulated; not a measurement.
{"formula": "Cu2Nb8O21", "space_group": "C2/m", "property": "surface energy and band edges", "of": {"face": "(1 0 0)", "termination": "Nb, with 2 O at 0.15 Å beneath it as cut"}, "method": {"name": "r²SCAN on a slab, with HSE06 for the band edges that are marked so", "program": "dft", "known_error": "In our tests on ten faces, ionisation energies were on average 0.4 eV off in HSE06 and 0.8 in r²SCAN, and up to 1.1 and 1.7 too low (MgO), and seven faces' affinities 0.3 and 0.4 eV off on average, and up to 0.9 and 1.2; the surface energy is untested."}, "notes": ["The band edges are the crystal's own, and leave out the face's states in the gap.", "The cut parts a slightly buckled plane of atoms, and a face that ends in the whole plane can have very different values.", "The slab is bare and stoichiometric. A learned potential (PET-OMat) chose its cut and starting positions, from which r²SCAN relaxed it, with its middle held. A reconstruction may have been missed.", "The remaining notes are on the crystal's structure and ground state.", "r²SCAN binds monovalent Cu in oxides too weakly against divalent Cu and the metal, by about 0.1 eV for each Cu atom in our test against measurement. So it makes Cu₂O unstable against CuO and Cu, though the real one is stable.", "r²SCAN puts Cu's and Ag's filled d levels too high, so such a compound's gap is typically 0.8 to 1.5 eV too narrow, and can close."], "caution": "Some of these results are doubtful; see the notes after them.", "values": {"surface_energy_J_per_m2": 1.28, "ionisation_energy_eV": 4.73, "electron_affinity_eV": 3.69, "ionisation_energy_hse06_eV": 5.52, "electron_affinity_hse06_eV": 3.41, "gap_at_face_eV": 0.8, "empty_surface_states_below_conduction_bottom_eV": 0.24, "tensile_surface_stress_averaged_over_directions_N_per_m": 3.0, "outer_atoms_move_out_from_slab_middle_A": {"Nb": 0.05}}, "structure": {"cell": {"a": 10.575, "b": 6.433, "c": 10.192, "beta": 100.25}, "sites": [["Cu", "4g", 0, 0.2497, 0], ["Nb", "4i", 0.0015, 0, 0.6857], ["Nb", "4i", 0.2445, 0, 0.9353], ["Nb", "4i", 0.3008, 0, 0.2725], ["Nb", "4i", 0.3797, 0, 0.666], ["O", "2c", 0, 0, 0.5], ["O", "4i", 0.0508, 0, 0.8899], ["O", "4i", 0.2028, 0, 0.7248], ["O", "4i", 0.3368, 0, 0.4898], ["O", "4i", 0.4119, 0, 0.8909], ["O", "8j", 0.046, 0.3144, 0.688], ["O", "8j", 0.1579, 0.1838, 0.3129], ["O", "8j", 0.2297, 0.3197, 0.8927]], "relaxed_in": "r²SCAN", "starting_structure": "a measured one from the Crystallography Open Database", "slab": {"atoms": 93, "thickness_A": 15.6, "surface_cell": {"a": 6.43, "b": 10.19, "gamma": 90.0}}}, "ground_state": {"method": "r²SCAN", "program": "dft", "energy_above_hull_meV_per_atom": 12, "magnetic_order": "none"}, "notes_on_the_results": {"notes": ["Relaxing moves O atoms by up to 1.3 Å, so the values are of a face that has rearranged, and may no longer end as it was cut.", "The surface stress isn't converged with thickness: a thinner slab gives 2.4 N/m.", "The cut breaks 18.3 Nb–O (1.90 to 2.08 Å) bonds per nm², besides 6.1 Cu–O (2.91 Å) contacts, for the two new faces together."]}, "run_times": {"this_property": ["The learned potential PET-OMat, first guess at the structure, which DFT may not use (31 atoms): 12 s on 4 vCPUs (AMD EPYC).", "The learned potential PET-OMat, screening and relaxations of candidate slabs, 4 runs (at most 128 atoms): from 4.2 min (1 face) to 17 min (13 faces) on 16 vCPUs (AMD EPYC), summing to 36 min.", "r²SCAN single point, 18 runs: from 14 s (31 atoms, 105 k-points) to 18 min (93 atoms, 81 k-points, cell with vacuum) on 16 vCPUs, summing to 45 min.", "r²SCAN single point, 4 runs (31 atoms): from 19 s (32 k-points) to 25 s (40 k-points) on 4 vCPUs (AMD EPYC), summing to 89 s.", "r²SCAN relaxation in a fixed cell, 6 runs (cell with vacuum): from 18 s (62 atoms, 6 k-points, 7 steps) to 3.2 min (186 atoms, 4 k-points, 8 steps) on 16 vCPUs, summing to 8.1 min.", "r²SCAN single point with band energies, 4 runs: from 10 s (31 atoms, 50 k-points, bands at 1 k-point) to 2.9 min (186 atoms, 4 k-points, bands at 14 k-points, cell with vacuum) on 16 vCPUs (AMD EPYC), summing to 6.1 min.", "r²SCAN single point with band energies (31 atoms, 24 k-points, bands at 1 k-point): 16 s on 4 vCPUs (AMD EPYC).", "HSE06 single point with band energies (31 atoms, 50 k-points, bands at 7 k-points): 89 s on 16 vCPUs (AMD EPYC).", "HSE06 single point (124 atoms, 4 k-points, cell with vacuum): 28 min on 32 vCPUs (AMD EPYC).", "HSE06 single point, 2 runs (62 atoms, 6 k-points, cell with vacuum): 33 to 88 min each on 16 vCPUs (AMD EPYC).", "Together these used 73 vCPU-hours.", "These runs were for 5 cuts of its faces together."]}}